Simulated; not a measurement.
{"formula": "K2Al2Si3O10", "space_group": "Fdd2", "property": "Bader charges", "method": {"name": "r²SCAN, with Bader's analysis of the density", "program": "our DFT code", "known_error": "In our tests on over 100 crystals, our DFT code's and VASP's mean charges of an element differed by 0.01 e in the median, and by about 0.3 e at most, in perchlorates, where our DFT code's match a calculation with all the electrons."}, "notes": ["A Bader charge is not an oxidation state: in a salt it's usually smaller, and in an alloy it also counts how the atoms share the space.", "Our own script averages the atoms' charges, and gives any maximum of the density on a bond between two like atoms of a non-metal or metalloid to those atoms.", "The remaining notes are on the crystal's structure and ground state.", "The gap in r²SCAN is typically 20 to 30% too narrow, by our tests."], "structure": {"cell": {"a": 16.891, "b": 18.171, "c": 6.496}, "sites": [["K", "16b", 0.0504, 0.1836, 0], ["Al", "16b", 0.035, 0.0977, 0.4847], ["Si", "8a", 0, 0, 0.8671], ["Si", "16b", 0.1063, 0.4716, 0.7427], ["O", "16b", 0.0422, 0.0637, 0.7353], ["O", "16b", 0.0524, 0.1936, 0.476], ["O", "16b", 0.0613, 0.4193, 0.9046], ["O", "16b", 0.0671, 0.4613, 0.5121], ["O", "16b", 0.1015, 0.057, 0.3095]], "relaxed_in": "r²SCAN", "starting_structure": "a calculated one from the Materials Project"}, "values": {"mean_charges_e": {"K": 0.9, "Al": 2.58, "Si": 3.33, "O": -1.7}, "mean_basin_volumes_Å3": {"K": 21.9, "Al": 3.5, "Si": 2.7, "O": 18.4}}, "ground_state": {"method": "r²SCAN", "program": "our DFT code", "energy_above_hull_meV_per_atom": 23, "magnetic_order": "none"}, "notes_on_the_results": {"notes": ["The basins leave out 3% of the cell, where the density is under 0.001 electrons per bohr³."]}, "run_times": {"this_property": ["Our DFT code, r²SCAN single point with Bader charges (34 atoms, 81 k-points): 22 s on 16 vCPUs (AMD EPYC)."]}}